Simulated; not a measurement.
{"formula": "NiMn4O8", "space_group": "C2/m", "property": "surface energy and band edges", "of": {"face": "(1 0 0)", "terminations": ["2 O, with Mn at 0.16 Å beneath it as cut", "O, with NiMn2O2 at 0.15 Å beneath it as cut"]}, "method": {"name": "r²SCAN+U (U = 2.4 eV on Ni and 1.7 eV on Mn) on a slab, with HSE06 for the band edges that are marked so", "program": "dft", "known_error": "Magnets with a gap are untested, and on ten faces of other crystals ionisation energies were on average 0.8 eV too low in r²SCAN and 0.4 eV off in HSE06, and up to 1.7 and 1.1 too low. No slab in those tests had a U."}, "notes": ["The slab was started in the crystal's magnetic order, and no other was tried at the face.", "The band edges are the crystal's own, and leave out the face's states in the gap, which either side may hold.", "The moments are sizes, for each element's outermost atoms, however deep those lie. Each is within a sphere whose radius is about 0.4 of its atom's shortest bond, so a change in that bond at the face changes the value by that alone.", "The cut breaks 10.4 Mn–O (1.86 to 2.32 Å) and 5.2 Ni–O (2.07 Å) bonds per nm², for the two new faces together.", "The slab's two sides differ, so its energy and stress are their means, and any pair of numbers is in the order of the terminations.", "The slab is bare and stoichiometric. A learned potential (PET-OMat) chose its cut and starting positions, from which r²SCAN+U relaxed it, with its middle held. A reconstruction may have been missed.", "The remaining notes are on the crystal's structure and ground state.", "In our tests on oxides, the gap in r²SCAN with a U missed measured ones by 0.5 eV on average, and was about as often too wide as too narrow.", "r²SCAN+U can choose the wrong magnetic order, or give one to a crystal that really has none."], "caution": "Some of these results are doubtful; see the notes after them.", "values": {"mean_surface_energy_J_per_m2": 0.83, "ionisation_energy_eV": [6.53, 5.75], "electron_affinity_eV": [5.05, 4.27], "ionisation_energy_hse06_eV": [7.34, 6.54], "electron_affinity_hse06_eV": [4.62, 3.82], "filled_surface_states_above_valence_top_eV": 0.57, "mean_tensile_surface_stress_averaged_over_directions_N_per_m": 0.7, "outer_atoms_move_out_from_slab_middle_A": [{"O": -0.66}, {"O": 0.01}], "moment_within_spheres_of_topmost_atoms_μB": [{"Mn": 3.23, "Ni": 1.65}, {"Mn": 3.21, "Ni": 1.6}], "their_moment_within_spheres_in_the_crystal_μB": [{"Mn": 2.65, "Ni": 1.66}, {"Mn": 3.33, "Ni": 1.66}]}, "structure": {"cell": {"a": 9.719, "b": 5.674, "c": 6.759, "beta": 128.57}, "sites": [["Ni", "2a", 0, 0, 0], ["Mn", "4h", 0, 0.2521, 0.5], ["Mn", "4i", 0.2714, 0, 0.0047], ["O", "4i", 0.0196, 0, 0.7073], ["O", "4i", 0.4997, 0, 0.6912], ["O", "8j", 0.2074, 0.2308, 0.1422]], "relaxed_in": "r²SCAN+U (U = 2.4 eV on Ni and 1.7 eV on Mn)", "starting_structure": "a calculated one from the Alexandria database", "slab": {"atoms": 65, "thickness_A": 19.0, "surface_cell": {"a": 5.67, "b": 6.76, "gamma": 90.0}}}, "ground_state": {"method": "r²SCAN+U", "program": "dft", "energy_above_hull_meV_per_atom": 61, "magnetic_order": "ferrimagnetic"}, "notes_on_the_results": {"notes": ["In HSE06 the crystal and the slab may have their open shells in different states, so its band edges are less sure.", "In the slab's middle, the orbitals that have a U started from the crystal's own filling. Near its faces they went on from a thinner slab's, which had started from that too. The free atoms were slightly shaken. Some or all of the outer Mn ions ended in another filling than the crystal's. The outer ions' other fillings weren't searched, and one may lie lower.", "The remaining notes are on the crystal's structure and ground state.", "Learned potentials relaxed some other structures of this formula and put them higher, and DFT didn't calculate them, so one may still be lower."]}, "run_times": {"this_property": ["The learned potential PET-OMat, first guess at the structure, which DFT may not use (13 atoms): 10 s on 4 vCPUs (Intel Xeon).", "The learned potential PET-OMat, screening and relaxations of candidate slabs, 4 runs (at most 96 atoms): from 79 s (1 face) to 4.4 min (14 faces) on 16 vCPUs (AMD EPYC), summing to 8.9 min.", "r²SCAN+U single point, 16 runs (spin-polarised): from 17 s (26 atoms, 40 k-points) to 7.3 min (130 atoms, 8 k-points, cell with vacuum) on 16 vCPUs, summing to 33 min.", "r²SCAN+U single point, 3 runs (13 atoms, spin-polarised): from 26 s (80 k-points) to 32 s (84 k-points) on 4 vCPUs (Intel Xeon), summing to 89 s.", "r²SCAN+U single point (130 atoms, 54 k-points, spin-polarised, cell with vacuum): 33 min on 32 vCPUs (Intel Xeon).", "r²SCAN+U relaxation in a fixed cell, 9 runs (spin-polarised): from 19 s (13 atoms, 84 k-points, 5 steps) to 4.7 min (130 atoms, 6 k-points, cell with vacuum, 6 steps) on 16 vCPUs, summing to 17 min.", "r²SCAN+U single point with band energies, 3 runs (spin-polarised, cell with vacuum): from 3.0 min (65 atoms, 12 k-points, bands at 29 k-points) to 7.5 min (130 atoms, 8 k-points, bands at 17 k-points) on 16 vCPUs, summing to 17 min.", "r²SCAN+U single point with band energies (13 atoms, 45 k-points, bands at 1 k-point, spin-polarised): 18 s on 4 vCPUs (Intel Xeon).", "HSE06 single point with band energies (13 atoms, 45 k-points, bands at 4 k-points, spin-polarised): 24 s on 16 vCPUs (AMD EPYC).", "HSE06 single point, 2 runs (spin-polarised, cell with vacuum): 31 min (39 atoms, 6 k-points) and 68 min (52 atoms, 4 k-points) on 16 vCPUs.", "HSE06 single point (78 atoms, 4 k-points, spin-polarised, cell with vacuum): 75 min on 32 vCPUs (AMD EPYC).", "Together these used 105 vCPU-hours.", "These runs were for 5 cuts of its faces together."]}}